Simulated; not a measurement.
{"formula": "FeZn6", "space_group": "Fm-3m", "property": "relaxed structure and formation energy", "method": {"name": "r²SCAN", "program": "dft", "known_error": "On magnetic metals in our tests, it missed measured formation enthalpies by 0.08 eV per atom and volumes by 2% on average. Its competing phases and elements may have used any of our builds. Put on one zero, their energies agreed within 0.13 meV per atom in nine of ten, but about one magnetic run in fifty ended in another state."}, "notes": ["A learned potential took the relaxation's first steps, and DFT finished it. No distortion of lower symmetry was looked for, except any that an order of spins or orbitals brings, so the crystal may be unstable against one.", "The hull is built from a list of measured and predicted phases of these elements, in the same method. Most of those were relaxed by a learned potential and then loosely by DFT, which in a few left the potential's cell as it was.", "In our tests the cohesive energies of 22 transition metals missed by 0.4 eV per atom on average, and a compound carries its elements' errors in proportion.", "The states at the Fermi level are averaged over about 0.1 eV.", "The formation energy is relative to ferromagnetic bcc Fe and hcp Zn.", "Our list of phases has no other structure of this formula, so none was compared.", "r²SCAN puts the magnetic metals Cr, Fe and Co too low in energy beside many of their compounds, so one that has been made can seem unstable, most of all where that element is among its competing phases. In our tests, the formation energies of CoSb, Co₂P, Zr₂Co, HfCo₂, FeGe, FeSi and Cr₃Si lay about 0.1 to 0.2 eV per atom above measured ones, but those of Pt's alloys with Cr or Fe (CrPt₃, FePt, FePt₃ and Fe₃Pt) lay about as far below.", "r²SCAN can give a metal moments that are too large, or that the real one lacks, and can choose the wrong order."], "caution": "Some of these results are doubtful; see the notes after them.", "structure": {"cell": {"a": 7.404}, "sites": [["Fe", "4a", 0, 0, 0], ["Zn", "24d", 0, 0.25, 0.25]], "relaxed_in": "r²SCAN", "before_relaxation": {"source": "a calculated one, made by putting other elements into a structure from the Materials Project or the Crystallography Open Database and relaxing it with the learned potential PET-OMat", "space_group": "Fm-3m", "cell": {"a": 7.457}, "sites": [["Fe", "4a", 0, 0, 0], ["Zn", "24d", 0, 0.25, 0.25]]}}, "values": {"formation_energy_eV_per_atom": 0.015, "energy_above_hull_meV_per_atom": 31, "cohesive_energy_eV_per_atom": 1.91, "band_gap_eV": 0.0, "states_at_fermi_level_per_eV_per_atom": 0.24, "unenhanced_sommerfeld_coefficient_mJ_per_K2_per_mol_of_atoms": 0.56, "density_g_per_cm3": 7.33, "volume_Å3_per_atom": 14.5, "magnetic_order": "antiferromagnetic", "kind_of_order_is_decided_in_this_method": true, "net_moment_μB_per_formula_unit": 0.0, "dimensions_of_bonding": 3, "is_polar": false, "nearest_neighbours_Å": {"Fe–Zn": 2.62}, "neighbours": {"Fe": "12 Zn at 2.62 Å [cuboctahedron]", "Zn": "2 Fe at 2.62 Å and 8 Zn at 2.62 Å"}, "lowest_mixture_of_other_formulas": [{"formula": "FeZn13", "space_group": "C2/m", "share_of_atoms": 0.698, "formation_energy_eV_per_atom": -0.009, "structure_is_from": "the Materials Project"}, {"formula": "Fe4Zn9", "space_group": "I-43m", "share_of_atoms": 0.302, "formation_energy_eV_per_atom": -0.031, "structure_is_from": "the Materials Project"}], "energy_above_that_mixture_meV_per_atom": 31}, "notes_on_the_results": {"notes": ["The relaxed crystal is itself among the listed phases, one from OQMD.", "A non-collinear magnetic order, of which none was calculated, is likely to be lower.", "In its magnetic order, a distortion strains the crystal by up to 0.2% and shifts atoms by up to 0.02 Å, which is averaged out in the structure that is given.", "Its electrons could fill whole bands, but these overlap the next by at least 1.16 eV."]}, "run_times": {"relaxation_and_ground_state": ["r²SCAN single point, 14 runs (spin-polarised): from 4 s (7 atoms, 7×7×7 k-mesh, light settings) to 1.7 min (28 atoms, 256 k-points) on 4 vCPUs, summing to 5.3 min.", "r²SCAN single point, 2 runs (spin-polarised, light settings): 7 s (14 atoms, 256 k-points) and 10 s (28 atoms, 128 k-points) on 16 vCPUs.", "r²SCAN relaxation, 3 runs (spin-polarised): from 13 s (7 atoms, 7×7×7 k-mesh, 5 steps) to 64 s (28 atoms, 98 k-points, 4 steps) on 4 vCPUs, summing to 92 s.", "r²SCAN relaxation (28 atoms, 256 k-points, spin-polarised, 4 steps): 34 s on 16 vCPUs (Intel Xeon).", "r²SCAN single point, 2 runs (7 atoms, 7×7×7 k-mesh, light settings): 5 s and 6 s (spin-polarised) on 4 vCPUs (AMD EPYC).", "r²SCAN single point with band energies (28 atoms, 256 k-points, bands at 88 k-points, spin-polarised): 4 s on one H100 GPU.", "Together these used 42 vCPU-minutes and 4 s of an H100."]}}